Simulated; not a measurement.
{"formula": "LiGdPt4", "space_group": "F-43m", "property": "relaxed structure and formation energy", "method": {"name": "r²SCAN", "program": "our DFT code", "known_error": "On alloys and other crystals with few anions or none in our tests, it missed measured formation enthalpies by 0.05 eV per atom and volumes by 1.5% on average. Its competing phases and elements may have used any of our builds. Put on one zero, their energies agreed within 0.13 meV per atom in nine of ten, but about one magnetic run in fifty ended in another state."}, "notes": ["A learned potential took the relaxation's first steps, and DFT finished it. No distortion of lower symmetry was looked for, except any that an order of spins or orbitals brings, so the crystal may be unstable against one.", "The values with spin–orbit coupling rest on a further run, with no atom moved and the spins started along c. All the others leave it out. In our tests on six compounds, our DFT code and VASP differed by 0.01 eV per atom on average in the coupling's effect on the formation energy.", "The hull is built from a list of measured and predicted phases of these elements, in the same method. Most of those were relaxed by a learned potential and then loosely by DFT, which in a few left the potential's cell as it was.", "In our tests the cohesive energies of 22 transition metals missed by 0.4 eV per atom on average, and a compound carries its elements' errors in proportion.", "The states at the Fermi level are averaged over about 0.1 eV.", "The formation energy is relative to bcc Li, ferromagnetic hcp Gd and fcc Pt.", "Our list of phases has no other structure of this formula, so none was compared.", "r²SCAN can choose the wrong magnetic order in a metal."], "structure": {"cell": {"a": 7.53}, "sites": [["Li", "4a", 0, 0, 0], ["Gd", "4c", 0.25, 0.25, 0.25], ["Pt", "16e", 0.6255, 0.6255, 0.6255]], "relaxed_in": "r²SCAN", "before_relaxation": {"source": "a calculated one from the Open Quantum Materials Database", "space_group": "F-43m", "cell": {"a": 7.576}, "sites": [["Li", "4a", 0, 0, 0], ["Gd", "4c", 0.25, 0.25, 0.25], ["Pt", "16e", 0.6255, 0.6255, 0.6255]]}}, "values": {"formation_energy_eV_per_atom": -0.926, "energy_above_hull_meV_per_atom": 0, "cohesive_energy_eV_per_atom": 5.65, "band_gap_eV": 0.0, "states_at_fermi_level_per_eV_per_atom": 0.75, "unenhanced_sommerfeld_coefficient_mJ_per_K2_per_mol_of_atoms": 1.77, "density_g_per_cm3": 14.7, "volume_Å3_per_atom": 17.79, "magnetic_order": "ferromagnetic", "kind_of_order_is_decided_in_this_method": true, "net_moment_μB_per_formula_unit": 7.25, "formation_energy_with_spin_orbit_eV_per_atom": -0.91, "band_gap_with_spin_orbit_eV": 0.0, "states_at_fermi_level_with_spin_orbit_per_eV_per_atom": 0.76, "dimensions_of_bonding": 3, "is_polar": false, "nearest_neighbours_Å": {"Pt–Pt": 2.65, "Gd–Pt": 3.12, "Li–Pt": 3.12}, "neighbours": {"Li": "12 Pt at 3.12 Å and 4 Gd at 3.26 Å", "Gd": "12 Pt at 3.12 Å and 4 Li at 3.26 Å", "Pt": "6 Pt (3 at 2.65 and 3 at 2.67 Å), 3 Li at 3.12 Å and 3 Gd at 3.12 Å [icosahedron]"}, "lowest_mixture_of_other_formulas": [{"formula": "LiGd3Pt8", "space_group": "R3m", "share_of_atoms": 0.5, "formation_energy_eV_per_atom": -1.041, "structure_is_by_analogy": true}, {"formula": "Li3Pt5", "space_group": "R-3m", "share_of_atoms": 0.333, "formation_energy_eV_per_atom": -0.578, "structure_is_from": "Alexandria"}, {"formula": "GdPt3", "space_group": "Pm-3m", "share_of_atoms": 0.167, "formation_energy_eV_per_atom": -0.999, "structure_is_from": "the Materials Project"}], "energy_above_that_mixture_meV_per_atom": -47}, "notes_on_the_results": {"notes": ["The relaxed crystal is itself among the listed phases, one from OQMD."]}, "run_times": {"relaxation_and_ground_state": ["The learned potential PET-OMat, first guess at the structure, which DFT may not use (6 atoms): 10 s on 4 vCPUs (AMD EPYC).", "Our DFT code, r²SCAN single point, 7 runs (spin-polarised): from 7 s (6 atoms, 7×7×7 k-mesh, light settings) to 55 s (12 atoms, 256 k-points, light settings) on 4 vCPUs (Intel Xeon), summing to 2.5 min.", "Our DFT code, r²SCAN single point, 2 runs (spin-polarised): 30 s (12 atoms, 512 k-points) and 72 s (24 atoms, 128 k-points, light settings) on 16 vCPUs (Intel Xeon).", "Our DFT code, r²SCAN relaxation (6 atoms, 7×7×7 k-mesh, spin-polarised, 4 steps): 18 s on 4 vCPUs (Intel Xeon).", "Our DFT code, r²SCAN single point with band energies (6 atoms, 1,024 k-points, bands at 83 k-points, spin-polarised): 32 s on 4 vCPUs (Intel Xeon).", "Our DFT code, r²SCAN single point with density of states (6 atoms, 6×6×6 k-mesh, 12×12×12 k-mesh for the density of states, spin-polarised): 17 s on 4 vCPUs (Intel Xeon).", "Our DFT code, r²SCAN+SOC single point with density of states (6 atoms, 6×6×6 k-mesh, 12×12×12 k-mesh for the density of states): 39 s on 16 vCPUs (Intel Xeon).", "Together these used 53 vCPU-minutes."]}}